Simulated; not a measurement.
{"formula": "Li3AgBr4", "space_group": "Pmn2_1", "property": "effective masses", "method": {"name": "r²SCAN+rVV10 without spin–orbit coupling or phonons, as the bare bands' conductivity masses, averaged over each edge's carriers at 300 K", "program": "The DFT code and BoltzTraP2 26.3.1", "known_error": "We have no test on bands as narrow as its holes', whose masses depend strongly on the functional, and whose real carriers often hop as small polarons, while in our tests the electrons' masses of 12 semiconductors were 8% off HSE06's."}, "notes": ["A carrier's mass is the harmonic mean over directions.", "The distance to the next band is the least at one k-point, among the states within 0.1 eV of the edge.", "The remaining notes are on the crystal's structure and ground state.", "r²SCAN+rVV10 puts Cu's and Ag's filled d levels too high, so such a compound's gap is typically 1 to 2 eV too narrow, and can close."], "values": {"electron_mass_mₑ": 0.41, "electron_masses_by_direction_mₑ": {"along a": 0.39, "along c": 0.4, "along b": 0.44}, "electron_density_of_states_mass_mₑ": 0.4, "effective_density_of_conduction_states_at_300_K_per_cm3": 6.4e+18, "conduction_bottom_at": "Γ", "distance_to_the_next_conduction_band_eV": 1.22, "hole_mass_mₑ": 3.3, "hole_masses_by_direction_mₑ": {"along a": 1.4, "along c": 7.5, "along b": 23}, "hole_density_of_states_mass_mₑ": 5.0, "effective_density_of_valence_states_at_300_K_per_cm3": 2.8e+20, "valence_top_at": "Γ", "distance_to_the_next_valence_band_eV": 0.0}, "structure": {"cell": {"a": 8.37, "b": 7.235, "c": 6.762}, "sites": [["Li", "2a", 0, 0.171, 0], ["Li", "4b", 0.2492, 0.6661, 0.0017], ["Ag", "2a", 0, 0.8345, 0.4986], ["Br", "2a", 0, 0.1861, 0.6294], ["Br", "2a", 0, 0.8379, 0.0994], ["Br", "4b", 0.2377, 0.3412, 0.1307]], "relaxed_in": "r²SCAN+rVV10", "starting_structure": "a calculated one from the Alexandria database"}, "ground_state": {"method": "r²SCAN+rVV10", "program": "dft", "energy_above_hull_meV_per_atom": 28, "magnetic_order": "none"}, "run_times": {"this_property": ["r²SCAN+rVV10 single point with band energies, 5 runs (16 atoms, 24 k-points): from 9 s (bands at 36 k-points) to 28 s (bands at 320 k-points) on 16 vCPUs, summing to 93 s.", "BoltzTraP2, band interpolation and Boltzmann transport (16 atoms, 7 bands, 308 irreducible k-points): 4 s on 4 vCPUs (AMD EPYC).", "Together these used 25 vCPU-minutes."]}}